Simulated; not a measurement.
{"formula": "Bi12TiO20", "space_group": "I23", "property": "the elastic constants, and the bulk, shear and Young's moduli, in a hybrid", "method": {"name": "small strains in a hybrid, starting from the crystal as relaxed in PBE0", "program": "dft", "run_in": "PBE0", "as_run": ["The DFT code strained the relaxed crystal in PBE0. Its stresses are corrected for a coarse k-mesh by runs of r²SCAN."], "in_general": "The crystal is strained slightly along each independent direction, in the hybrid that relaxed it and its own magnetic order. Each cell's atoms are relaxed on a coarse k-mesh, and r²SCAN's change of stress on a fine one corrects for that, except in a magnetic or correlated insulator, or where a strain nearly closes r²SCAN's gap. The moduli are Hill's means at 0 K. The DFT code relaxes the crystal and each strained cell's atoms, and gives the stresses. Our own scripts combine them and fit the constants."}, "notes": ["The DFT code strained the relaxed crystal in PBE0. Its stresses are corrected for a coarse k-mesh by runs of r²SCAN."], "values": {"bulk_modulus_in_GPa": 57, "shear_modulus_in_GPa": 27, "Young's_modulus_in_GPa": 71}, "structure": {"cell": {"a": 10.235}, "sites": [["Bi", "24f", 0.0172, 0.1773, 0.3184], ["Ti", "2a", 0, 0, 0], ["O", "8c", 0.1926, 0.1926, 0.1926], ["O", "8c", 0.3974, 0.3974, 0.3974], ["O", "24f", 0.0131, 0.3663, 0.7437]], "relaxed_in": "PBE0", "starting_structure": "a calculated one from the Materials Project"}, "notes_on_the_results": {"notes": ["Elastic constants in GPa (atoms relaxed under strains of about 1%): C₁₁ = 119, C₁₂ = 25.4, C₄₄ = 18.9.", "A polycrystal, by Hill's mean: bulk modulus 56.7 GPa, shear modulus 27.5 GPa, Young's modulus 70.9 GPa, Poisson's ratio 0.29.", "Held at the hybrid's lattice and not its own, and with its atoms relaxed, r²SCAN gives a bulk modulus of 59.4 GPa and a shear modulus of 30.6 GPa."]}, "run_times": {"this_calculation": ["r²SCAN relaxation in a fixed cell for the elastic constants, 3 runs (33 atoms, 32 k-points): from 39 s (6 steps) to 53 s (7 steps) on 16 vCPUs, summing to 2.3 min.", "PBE0 relaxation in a fixed cell for the elastic constants, 2 runs (33 atoms, 2×2×2 k-mesh): 48 s (5 steps) and 52 s (6 steps) on 16 vCPUs (AMD EPYC).", "r²SCAN single point for the elastic constants, 2 runs (33 atoms, 2×2×2 k-mesh): 9 s each on 4 vCPUs (AMD EPYC).", "r²SCAN single point for the elastic constants, 2 runs (33 atoms, 32 k-points): 10 to 12 s each on 16 vCPUs (AMD EPYC).", "Together these used 71 vCPU-minutes."]}}